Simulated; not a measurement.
{"formula": "ErIrSi", "space_group": "Pnma", "property": "optical response and colour of a metal", "method": {"name": "r²SCAN", "program": "our DFT code", "known_error": "In our tests on 21 metals, its reflectance near 633 nm missed the measured one by 4 percentage points in the median, but by 19 to 28 in copper, TiN and AuAl₂, and in an earlier test by 38 in VN."}, "notes": ["The spectrum is that of independent particles, without local fields or spin–orbit coupling. The free electrons' damping isn't calculated, but taken as 0.1 eV. The transitions between bands are smeared by 0.1 eV, and their lifetimes, which would smooth peaks and dips, are left out.", "A reflectance is a flat surface's at normal incidence, and the colour is that of its mirror reflection in daylight. They and ε are means over polarisations. The film is free-standing and has that mean ε, and the sunlight is AM1.5G. The sphere is far smaller than the wavelength, and a value for a range is a mean over photon energy.", "The 4f electrons of Er are held in the core, so every transition from or to them is missing.", "The lowest plasmon is taken as the first energy at which ε₁ rises through zero with an ε₂ under 2, or under 5 if that zero is sharp. The strongest peak of energy loss can lie far higher. Over 8 eV ε₁ often grazes zero, so the plasmon can be many eV wide, and another zero could have counted. Its energy hasn't been tested against measurement.", "The remaining notes are on the crystal's structure and ground state.", "Er is calculated as trivalent, with its 4f electrons held in the core, so their moment and levels are left out. Its PAW file is pslibrary's, regenerated with an added f projector that was set by agreement with VASP.", "The ground state's values with spin–orbit coupling are our DFT code's without it, plus the changes that VASP finds in r²SCAN, since our DFT code can't add it with our PAW files that hold 4f electrons in the core."], "values": {"unscreened_plasma_energy_of_free_electrons_eV": 2.67, "least_unscreened_plasma_energy_over_polarisations_eV": 2.18, "polarisation_of_plasmon_and_onset": "along b", "lowest_plasmon_eV": 18.64, "interband_onset_eV": null, "reflectance_percent": {"450 nm": 42, "550 nm": 41, "633 nm": 41, "650 nm": 42}, "permittivity_at_633_nm": {"ε1": 6.3, "ε2": 13}, "interband_ε2": {"0.5 eV": 29, "0.75 eV": 21, "1 eV": 22, "1.25 eV": 22, "1.5 eV": 20, "2 eV": 12, "3 eV": 12, "5 eV": 9.2}, "colour_CIELAB": {"L*": 70, "a*": -1, "b*": -1, "C*": 1}, "sunlight_absorbed_by_an_opaque_piece_percent": 54, "daylight_through_a_10_nm_film_percent": 32, "width_of_hyperbolic_range_eV": 0.0, "absorption_of_a_small_sphere_in_water_um2_per_um3": {"400 to 700 nm": 12, "700 to 1350 nm": 5.4}, "mean_interband_ε2_from_800_to_2500_nm": 22}, "structure": {"cell": {"a": 6.773, "b": 4.192, "c": 7.372}, "sites": [["Er", "4c", 0.0017, 0.25, 0.188], ["Ir", "4c", 0.1569, 0.25, 0.566], ["Si", "4c", 0.2976, 0.25, 0.8891]], "relaxed_in": "r²SCAN", "starting_structure": "a measured one from the Crystallography Open Database"}, "ground_state": {"method": "r²SCAN", "program": "our DFT code", "energy_above_hull_meV_per_atom": 0, "magnetic_order_without_4f_moments": "none"}, "notes_on_the_results": {"notes": ["The free electrons' plasma energy is 2.67 eV (2.2 along a, 3.1 along b and 2.7 along c). The plasmon is given for light polarised along b, where the crystal conducts best. That polarisation's ε₁ first rises through zero at 0.65 eV, but with an ε₂ of 22 that is too damped to count as a plasmon. The lowest zero that is sharp, or has little loss, is the plasmon at 18.64 eV.", "Up to 8 eV, the mean ε₂ of the transitions between bands has a local peak of 29 at 0.5 eV. For light polarised along b, the ε₂ of the transitions between bands is already over 1 at 0.3 eV, the lowest energy that is looked at, so no onset is given. A clear window, in which it stays under 1 just above the plasmon, is looked for only where the plasmon lies under 5 eV.", "At 633 nm, depending on the polarisation, it reflects 42% along a, 41% along b and 39% along c, a contrast of 3 points.", "The absorption of a small sphere of it in water has no strong, clear peak between 0.5 and 5 eV, but rises to 47 μm² per μm³ by 5 eV. The sphere's plasmon needs ε₁ near −3.5 and a small ε₂.", "From 7.09 eV to 7.67 eV, ε₁ is negative for one polarisation and positive for another, and that is the widest of several such stretches. But to count as hyperbolic it has to be larger in size than ε₂ in both, and no such range is 0.05 eV wide. Within that stretch it comes nearest at 7.28 eV, where ε is −0.64 + 7.3i along a, −0.14 + 7.6i along b and 1.0 + 7.4i along c."]}, "run_times": {"this_property": ["Our DFT code, r²SCAN single point with independent-particle optics (12 atoms, 300 k-points, 102 empty bands): 61 min on 4 vCPUs (AMD EPYC)."]}}